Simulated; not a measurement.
{"formula": "La2GdSb3", "space_group": "P-3m1", "property": "magnetic ground state among collinear orders", "method": {"name": "r²SCAN+rVV10", "program": "dft", "known_error": "On compounds whose moments are Gd's in our tests, it told rightly whether a magnet has a net moment or is an antiferromagnet in 74 of 88, and gave a net moment to 14 of the 68 antiferromagnets. Its competing phases and elements may have used any of our builds. Put on one zero, their energies agreed within 0.13 meV per atom in nine of ten, but about one magnetic run in fifty ended in another state."}, "notes": ["The moments are spins alone, and a site's is that within a sphere whose radius is about 0.4 of its atom's shortest bond.", "A label such as Sb2 counts that element's sites, in the structure's order.", "The values with spin–orbit coupling rest on a further run, with no atom moved and the spins started along c. All the others leave it out.", "The polarisation is averaged over about 0.1 eV."], "caution": "Some of these results are doubtful; see the notes after them.", "values": {"magnetic_order": "ferromagnetic", "kind_of_order_is_decided_in_this_method": false, "net_moment_μB_per_formula_unit": 6.99, "magnetisation_T": 0.41, "site_moments_μB": {"Gd": 7.07, "Sb2": -0.05}, "spin_polarisation_at_fermi_level_percent": 23, "with_spin_orbit": {"sizes_of_spin_moments_μB": {"Gd": 7.05}, "net_spin_moment_μB_per_formula_unit": 6.97}, "without_it_on_the_same_k_points": {"sizes_of_spin_moments_μB": {"Gd": 7.07}, "net_spin_moment_μB_per_formula_unit": 7.0}, "list_of_orders": [{"order": "parallel spins", "energy_meV_per_magnetic_atom": 0}, {"order": "spins opposed in none of the Gd–Gd pairs at 4.55 Å and all at 11.14 Å", "energy_meV_per_magnetic_atom": 0.1}, {"order": "spins opposed in 2/3 of the Gd–Gd pairs at 4.55 Å and none at 11.14 Å", "energy_meV_per_magnetic_atom": 0.4}, {"order": "spins opposed in 2/3 of the Gd–Gd pairs at 4.55 Å and all at 11.14 Å", "energy_meV_per_magnetic_atom": 0.5}]}, "structure": {"cell": {"a": 4.55, "c": 11.141}, "sites": [["La", "2d", "1/3", "2/3", 0.3282], ["Gd", "1a", 0, 0, 0], ["Sb", "1b", 0, 0, 0.5], ["Sb", "2d", "1/3", "2/3", 0.8433]], "relaxed_in": "r²SCAN+rVV10", "starting_structure": "a calculated one from the Open Quantum Materials Database"}, "ground_state": {"method": "r²SCAN+rVV10", "program": "dft", "energy_above_hull_meV_per_atom": 6}, "notes_on_the_results": {"notes": ["By their coarse meshes of k-points, the list's energies can be several meV off.", "The magnetic order is undecided, since the lowest states are too close to rank with confidence. One of them has opposed spins and no net moment, and the values are for another.", "This is the lowest state found from four collinear starts. The list's distances and energies, per Gd, are from rougher runs with fewer k-points, on the structure relaxed from parallel spins. With the full k-points, and relaxed only where that promised a gain, the best other state lies 0.2 meV per Gd higher.", "Spin–orbit coupling takes the ground state's density of states at the Fermi level from 0.09 to 0.11 per eV per atom.", "r²SCAN+rVV10 can choose the wrong magnetic order in a metal."]}}